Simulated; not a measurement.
{"formula": "Mn4OF6", "space_group": "P6_3mc", "property": "relaxed structure and formation energy", "method": {"name": "r²SCAN+U (U = 1.7 eV on Mn)", "program": "dft", "known_error": "On oxides and halides with a U in our tests, it missed measured formation enthalpies by 0.03 eV per atom and volumes by 1% on average. Its competing phases and elements may have used any of our builds. Put on one zero, their energies agreed within 0.13 meV per atom in nine of ten, but about one magnetic run in fifty ended in another state."}, "notes": ["A learned potential took the relaxation's first steps, and DFT finished it. No distortion of lower symmetry was looked for, except any that an order of spins or orbitals brings, so the crystal may be unstable against one.", "The hull is built from a list of measured and predicted phases of these elements, in the same method. Most of those were relaxed by a learned potential and then loosely by DFT, which in a few left the potential's cell as it was.", "The energies of the metals with a U, and of O₂, F₂ and Cl₂, each have a shift that is fitted to measured formation enthalpies.", "In our tests on fluorides of Cr and Co, the method favoured the metal's higher valence by about 0.2 eV per metal atom, which bears on the energy above the hull.", "A label such as Mn1 counts that element's sites, in the structure's order.", "The formation energy is relative to Mn's fitted energy, O₂'s fitted energy and F₂'s fitted energy.", "The relaxed crystal is itself among the listed phases, one from the Materials Project.", "In our tests on five chlorides and bromides, the gap in r²SCAN with a U was up to 1.5 eV too narrow. We have tested no fluoride, whose gap may be several eV too narrow.", "r²SCAN+U can choose the wrong magnetic order, or give one to a crystal that really has none."], "caution": "Some of these results are doubtful; see the notes after them.", "values": {"formation_energy_eV_per_atom": -2.722, "energy_above_hull_meV_per_atom": 53, "band_gap_eV": 2.95, "gap_is_direct": false, "least_direct_gap_eV": 3.07, "density_g_per_cm3": 4.53, "volume_Å3_per_atom": 11.64, "magnetic_order": "antiferromagnetic", "kind_of_order_is_decided_in_this_method": true, "net_moment_μB_per_formula_unit": 0.0, "dimensions_of_bonding": 3, "is_polar": true, "nearest_neighbours_Å": {"Mn–O": 1.95, "Mn–F": 2.09}, "neighbours": {"Mn1": "1 O at 1.95 Å and 6 F (3 at 2.09 and 3 at 2.63 Å) [3 more F at 2.99 Å]", "Mn2": "1 O at 2.02 Å and 7 F (5 at 2.16 to 2.33 and 2 at 2.65 Å)", "O": "4 Mn (1 at 1.95 and 3 at 2.02 Å)", "F1": "4 Mn (2 at 2.16, 1 at 2.27 and 1 at 2.63 Å)", "F2": "5 Mn (1 at 2.09, 2 at 2.33 and 2 at 2.65 Å)"}, "shortest_distances_of_other_pairs_Å": {"Mn–Mn": 3.25}, "lowest_mixture_of_other_formulas": [{"formula": "MnF2", "space_group": "P4_2/mnm", "share_of_atoms": 0.818, "formation_energy_eV_per_atom": -2.953, "structure_is_from": "the Materials Project"}, {"formula": "MnO", "space_group": "Fm-3m", "share_of_atoms": 0.182, "formation_energy_eV_per_atom": -1.97, "structure_is_from": "the Materials Project"}], "energy_above_that_mixture_meV_per_atom": 53}, "structure": {"cell": {"a": 7.32, "c": 5.52}, "sites": [["Mn", "2b", "1/3", "2/3", 0], ["Mn", "6c", 0.1842, 0.8158, 0.4785], ["O", "2b", "1/3", "2/3", 0.3526], ["F", "6c", 0.1295, 0.8705, 0.0861], ["F", "6c", 0.4591, 0.5409, 0.7552]], "relaxed_in": "r²SCAN+U (U = 1.7 eV on Mn)", "before_relaxation": {"source": "a calculated one from the Alexandria database", "space_group": "P6_3mc", "cell": {"a": 7.446, "c": 5.606}, "sites": [["Mn", "2b", "1/3", "2/3", 0], ["Mn", "6c", 0.1841, 0.8159, 0.4827], ["O", "2b", "1/3", "2/3", 0.3539], ["F", "6c", 0.1297, 0.8703, 0.0926], ["F", "6c", 0.4587, 0.5413, 0.7567]]}}, "notes_on_the_results": {"notes": ["Through its 1 O and 6 F, Mn1 shares edges with 12 Mn. Through its 1 O and 7 F, Mn2 shares faces with 2 Mn, edges with 8 Mn, and corners with 6 Mn.", "Another structure of this formula, one from the Materials Project in space group P4_2/nmc, lies 49 meV per atom below the crystal. That structure has a formation energy of −2.770 eV per atom and 12.1 Å³ per atom, and is listed with 22 atoms in its primitive cell. On its own mesh of k-points, that structure's gap is 3.0 eV in r²SCAN+U (a full calculation may find another magnetic order, and a gap that differs by about 1 eV).", "In its magnetic order, a distortion strains the crystal by up to 0.3% and shifts atoms by up to 0.01 Å, which is averaged out in the structure that is given.", "Occupations of the d shells' natural orbitals, out of 1 for each spin, with U = 1.7 eV on Mn: Mn1, majority 1.00 × 3, 0.99, 0.97 and minority 0.08, 0.06 × 2, 0.02 × 2; Mn2, majority 1.00 × 4, 0.99 and minority 0.08, 0.05, 0.03 × 3.", "The band gap is indirect, from a point near k = (0.36, 0.19, 0) to Γ. The least direct gap lies at Γ. Here k is in the reciprocal axes of the conventional cell."]}, "run_times": {"relaxation_and_ground_state": ["The learned potential PET-OMat, first guess at the structure, which DFT may not use (22 atoms): 11 s on 4 vCPUs (AMD EPYC).", "r²SCAN+U single point, 24 runs (22 atoms, spin-polarised): from 16 s (36 k-points, light settings) to 37 s (36 k-points) on 4 vCPUs (Intel Xeon), summing to 9.2 min.", "r²SCAN+U single point, 15 runs (spin-polarised): from 6 s (22 atoms, 36 k-points, light settings) to 44 s (44 atoms, 32 k-points, light settings) on 16 vCPUs, summing to 4.8 min.", "r²SCAN+U relaxation, 5 runs (22 atoms, 36 k-points, spin-polarised, 5 steps): 9 to 25 s each on 16 vCPUs, summing to 86 s.", "r²SCAN+U single point with band energies, 2 runs (22 atoms, 175 k-points, spin-polarised): 36 s (bands at 77 k-points) and 43 s (bands at 20 k-points) on 16 vCPUs.", "Together these used 2.6 vCPU-hours."]}}